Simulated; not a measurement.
{"formula": "Sc3Zr3NiTe2", "space_group": "P-62m", "property": "magnetic moments under pressure", "method": {"name": "r²SCAN, from cells of slightly less and more volume with the shape and atoms relaxed, at 0 K", "program": "dft", "known_error": "In our tests of r²SCAN on three strongly magnetic metals, the net moment's fall with pressure was within 12% of the measured one in two of them, but three times too small in YFe₂, and in 29 crystals whose d ln m/d ln V was 1 or more, another meta-GGA found no magnetic order in half, and typically differed by a factor of two in the rest."}, "notes": ["The values leave out spin–orbit coupling."], "caution": "The crystal's structure or ground state is in some doubt; see the notes after the results.", "structure": {"cell": {"a": 7.77, "c": 3.631}, "sites": [["Sc", "3f", 0.2384, 0, 0], ["Zr", "3g", 0.5966, 0, 0.5], ["Ni", "1b", 0, 0, 0.5], ["Te", "2c", "1/3", "2/3", 0]], "relaxed_in": "r²SCAN", "starting_structure": "a calculated one from the Open Quantum Materials Database"}, "values": {"log_moment_slope_with_log_volume": 6.53, "hydrostatic_bulk_modulus_GPa": 101}, "ground_state": {"method": "r²SCAN", "program": "dft", "energy_above_hull_meV_per_atom": 52, "magnetic_order": "antiferromagnetic", "kind_of_order_is_decided_in_this_method": false}, "notes_on_the_results": {"notes": ["With 2% less and more volume (steps of 0.02 in ln V), and the shape and atoms relaxed, in the same magnetic order, the pressure changes by +2.11 and −1.93 GPa, which is a bulk modulus of 101 GPa. Each 1% of volume changes a by 0.32% and c by 0.36%.", "The integral of the spin density's size, which is 0.16 μB per atom, changes by −12.71% when squeezed and by +13.39% when stretched, so d ln m/d ln V is 6.53.", "The remaining notes are on the crystal's structure and ground state.", "Another structure of this formula, one from OQMD in space group P-62m too but with its atoms arranged differently, lies 42 meV per atom below the crystal.", "The magnetic order is undecided, since the lowest states are too close to rank with confidence. Only some starts reach its moments, and DFT often gives such a metal moments that the real one lacks, so this one's may not be real."]}, "run_times": {"this_property": ["r²SCAN relaxation in a fixed cell, 8 runs (18 atoms, 245 k-points, spin-polarised): from 1.7 min (3 steps) to 4.7 min (4 steps) on 16 vCPUs, summing to 22 min."]}}